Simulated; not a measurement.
{"subject": "A step of wet etching: the Si–F bond of SiF₃–F, attacked in water by HO₂⁻, keeping its O–O bond, with 3 further water molecules", "context": "The molecule can be a dissolved product of etching. The etchant is met in the SC-1 clean. Clusters and etchants are crossed systematically, so this needn't be a workable etch, and one step's rate isn't a film's etch rate.", "cluster_smiles": "F[Si:1](F)(F)[F:2]", "etchant_smiles": "[O-:3]O", "numbered_atoms": "1 is the centre, 2 leaves it, and 3 or an atom like it attacks. Protons on N, O, S and halogens are free to move, so the names are of the starting forms.", "total_charge": -1, "method": {"search": "A learned potential (OrbMol-v2), with a correction for the solvent that we fitted to DFT, searched at random for the complexes, intermediates and saddles, with protons passing directly or by way of the other molecules. It kept only paths on which the named etchant breaks the named bond, though a water may bind the centre too, and which leave the cluster's other bonds whole. So an attack by another of the molecules, on another bond or on a capping group may be faster. Most of that search ran on a quicker network that we taught to copy the potential, which then refined the lowest. All structures are closed shells, so no path by way of radicals, or of the solid's own electrons and holes, was searched.", "structures_and_vibrations": "B3LYP-D4 in PySCF, in a C-PCM continuum of water with SMD's radii (but at least 2 Å for metals), then converged the lowest candidates, followed each saddle downhill to both its ends by relaxations in short steps, and gave the vibrations, by differences of its forces. Its basis is def2-SVP on H to F, and def2-TZVP on heavier atoms without the main groups' f functions, with diffuse functions on N, chalcogens and halogens. Every structure, vibration and energy here is from DFT or beyond. ", "energies": "Final energies are single points by PySCF, in the def2-TZVPD basis with density fitting, in SMD's continuum of water at 25 °C, with SMD18's radii for Br and I and at least 2 Å for each metal. Elements past Kr have def2's scalar-relativistic core potentials, and there is no other relativity, no spin–orbit coupling and no counterpoise correction. The second continuum is C-PCM, with 1.2 times the van der Waals radii (1.32 Å for H, and at least 2.4 Å for metals) and no surface tensions. The values in a vacuum are on the same structures. There most ions with two or more negative charges don't bind their last electrons, which only the basis holds in. CCSD(T) is a composite estimate of its basis limit in a vacuum, with ωB97M-V's solvation energy added: Hartree–Fock in quadruple zeta, MP2's correlation extrapolated from triple and quadruple zeta (both by PySCF), and Psi4's DLPNO-CCSD(T) less its local MP2 in triple zeta, with its normal cut-offs, but for a tight one on pairs and looser ones on triples. The bases are jun-cc-pV(n+d)Z for H, B to F and Al to Cl, cc-pwCVnZ for the d block, and aug-cc-pwCVnZ less its highest diffuse shell for the heavier p block, with core potentials from Cu on. The d block's outer cores and the heavier p block's d shells are correlated, and other cores are frozen. On 14 small reactions of ours, the local approximation was 0.014 eV (0.6% of their mean size) from canonical CCSD(T) on average, and at most 0.04 eV (3%), and bound every complex a little too weakly.", "charges_and_bond_orders": "Charges, Wiberg's bond orders (both in intrinsic atomic orbitals) and frontier levels are ωB97M-V's in SMD. Atoms are numbered by their lines in that point's own structure, and angles are in degrees.", "free_energies": "A free energy adds to each method's energy the zero-point and thermal terms of a rigid rotor and harmonic oscillator, with Grimme's free-rotor entropy for soft modes, at 1 mol/L. Each state is the lowest arrangement that was found for it, with no symmetry number or entropy of conformers, so values are for one bond. Changes of conformer and of hydrogen bonds, the moves of protons away from an intermediate's centre or within the reactants' and products' complexes, and a metal's uptake of water are all taken to be fast.", "barriers_and_rates": "The barrier is the largest rise in free energy along the path, from the separate reactants, their complex, or any intermediate that is reached before that rise's top. B3LYP-D4, with estimated thermal terms, judges which minima off the path are so reached. But where such a minimum seemed deep enough to raise the barrier, and its way in lay within about 30 kJ/mol of that top, ωB97M-V at 25 °C settles it for all methods. Every method's barrier is along the path that is lowest by ωB97M-V, which needn't be its own lowest. Rates are Eyring's, with no tunnelling or recrossing. The continuum is that of pure water at 25 °C at every temperature, which is a rough stand-in for a hot or concentrated bath, and its own entropy is counted in the energy. Bringing molecules together costs a gas's entropy here, so a barrier from the separate reactants probably grows too fast with temperature, by roughly 15 kJ/mol in 100 K, and these rates give no reliable activation energy."}, "known_errors": "These calculations missed their check against measurements, in every method. On 31 measured rates of molecules in water, ωB97M-V's barriers are 13 kJ/mol (17%) off on average, which is over a hundredfold in rate. It orders 49 of 53 clearly different pairs of molecules' rates rightly, but its differences are about as far off as the measured ones are large. Against 19 etch rates of Si, Ge and their compounds, each taken as one site's barrier, it's 27 kJ/mol (30%) off, and orders only 16 of 21 clear pairs rightly, so it doesn't predict selectivities. Its 22 activation energies are 30 kJ/mol (51%) too low on average. No molecule tested an oxidation, fluoride's attack on Si, or any bond of Si or Ge but Si–O, and nothing tested HfO₂, ZrO₂, a low-k film or any III–V compound but AlN. In our own tests, three new searches in place of the one, with an earlier and less thorough way of following them up, moved 102 barriers by 4 kJ/mol (6%) on average, 13 of them by over 10, and by at most 26. Converging and vibrating the structures again in a triple-zeta basis on every atom moved 21 smaller cases' barriers by 1.2 kJ/mol (1.4%) on average, and by at most 4. The forces leave out the grid's response. Adding it, on a finer grid, moved 34 structures' free energies by 0.3 kJ/mol on average (0.4% of a typical barrier), and by at most 3.", "separate_reactants": {"about": "The zero of every level is the cluster alone at 1 mol/L, and the etchant together with its waters at 1 mol/L, each in the continuum. The etchant's waters are arranged as in a further search, for forms with fewer hydrogen bonds, whose softer vibrations lower the free energy. ", "cluster": {"centre": "Si2", "centre's_charge": 2.23, "centre's_neighbours": [{"atoms": "Si2–F5", "group": "F, which leaves", "length_ang": 1.571, "bond_order": 0.68, "charge": -0.56, "hydrogen_bonds_accepted": 0}, {"atoms": "Si2–F1", "group": "F", "length_ang": 1.571, "bond_order": 0.68, "charge": -0.56, "hydrogen_bonds_accepted": 0, "angle_from_the_leaving_atom": 109}, {"atoms": "Si2–F3", "group": "F", "length_ang": 1.572, "bond_order": 0.68, "charge": -0.56, "hydrogen_bonds_accepted": 0, "angle_from_the_leaving_atom": 109}, {"atoms": "Si2–F4", "group": "F", "length_ang": 1.571, "bond_order": 0.68, "charge": -0.56, "hydrogen_bonds_accepted": 0, "angle_from_the_leaving_atom": 109}], "highest_filled_eV": -15.224, "lowest_empty_eV": 0.583}, "etchant_with_its_waters": {"molecules": "HO₂⁻ + 3 H₂O", "highest_filled_eV": -8.871, "imaginary_modes_counted_as_real_per_cm": ["54i"]}}, "mechanism": "associative: the centre takes a new group, and the bond breaks afterwards", "lowest_path_found": [{"point": "the reactants' complex", "molecules": "SiF₄ + HO₂⁻ + 3 H₂O", "free_energy_at_25_C_kJ_per_mol": {"ωB97M-V": 32.3, "PBE0-D3(BJ)": 34.5, "r²SCAN-D4": 29.1, "LC-ωPBE-D3(BJ)": 35.0, "CCSD(T)": 34.1, "ωB97M-V in C-PCM": 38.3}, "energy_without_thermal_terms_by_ωB97M-V_kJ_per_mol": -16.9, "centre": "Si2", "centre's_charge": 2.21, "centre's_neighbours": [{"atoms": "Si2–F5", "group": "F, which leaves", "length_ang": 1.57, "bond_order": 0.68, "charge": -0.56, "hydrogen_bonds_accepted": 0}, {"atoms": "Si2–F1", "group": "F", "length_ang": 1.57, "bond_order": 0.68, "charge": -0.56, "hydrogen_bonds_accepted": 0, "angle_from_the_leaving_atom": 110}, {"atoms": "Si2–F3", "group": "F", "length_ang": 1.57, "bond_order": 0.68, "charge": -0.55, "hydrogen_bonds_accepted": 0, "angle_from_the_leaving_atom": 110}, {"atoms": "Si2–F4", "group": "F", "length_ang": 1.574, "bond_order": 0.68, "charge": -0.56, "hydrogen_bonds_accepted": 0, "angle_from_the_leaving_atom": 109}]}, {"point": "held point 1", "what": "No lower saddle was found for this part, in which Si2–O6 forms. In its place this is the structure relaxed with Si2–O6 held apart, from which DFT falls to the bonded side when it's let go.", "force_left_on_that_bond_eV_per_ang": 0.13, "free_energy_at_25_C_kJ_per_mol": {"ωB97M-V": 32.6, "PBE0-D3(BJ)": 35.4, "r²SCAN-D4": 30.2, "LC-ωPBE-D3(BJ)": 36.0, "CCSD(T)": 34.1, "ωB97M-V in C-PCM": 36.8}, "energy_without_thermal_terms_by_ωB97M-V_kJ_per_mol": -19.4, "centre": "Si2", "centre's_charge": 2.21, "centre's_neighbours": [{"atoms": "Si2–F5", "group": "F, which leaves", "length_ang": 1.572, "bond_order": 0.68, "charge": -0.56, "hydrogen_bonds_accepted": 0}, {"atoms": "Si2–F1", "group": "F", "length_ang": 1.575, "bond_order": 0.68, "charge": -0.56, "hydrogen_bonds_accepted": 0, "angle_from_the_leaving_atom": 108}, {"atoms": "Si2–F3", "group": "F", "length_ang": 1.571, "bond_order": 0.68, "charge": -0.55, "hydrogen_bonds_accepted": 0, "angle_from_the_leaving_atom": 110}, {"atoms": "Si2–F4", "group": "F", "length_ang": 1.57, "bond_order": 0.68, "charge": -0.56, "hydrogen_bonds_accepted": 0, "angle_from_the_leaving_atom": 111}, {"atoms": "Si2–O6", "group": "O(O)", "length_ang": 3.366, "bond_order": 0, "charge": -0.55, "hydrogen_bonds_accepted": 3, "angle_from_the_leaving_atom": 78}]}, {"point": "intermediate 1", "what": "an adduct", "molecules": "SiHO₂F₄⁻ + 3 H₂O", "free_energy_at_25_C_kJ_per_mol": {"ωB97M-V": -70.2, "PBE0-D3(BJ)": -65.5, "r²SCAN-D4": -69.3, "LC-ωPBE-D3(BJ)": -69.0, "CCSD(T)": -61.0, "ωB97M-V in C-PCM": -76.9}, "energy_without_thermal_terms_by_ωB97M-V_kJ_per_mol": -146.0, "centre": "Si2", "centre's_charge": 2.04, "centre's_neighbours": [{"atoms": "Si2–F5", "group": "F, which leaves", "length_ang": 1.682, "bond_order": 0.52, "charge": -0.64, "hydrogen_bonds_accepted": 0}, {"atoms": "Si2–F1", "group": "F", "length_ang": 1.636, "bond_order": 0.59, "charge": -0.6, "hydrogen_bonds_accepted": 0, "angle_from_the_leaving_atom": 90}, {"atoms": "Si2–F3", "group": "F", "length_ang": 1.635, "bond_order": 0.6, "charge": -0.6, "hydrogen_bonds_accepted": 0, "angle_from_the_leaving_atom": 90}, {"atoms": "Si2–F4", "group": "F", "length_ang": 1.668, "bond_order": 0.55, "charge": -0.63, "hydrogen_bonds_accepted": 0, "angle_from_the_leaving_atom": 179}, {"atoms": "Si2–O6", "group": "O(O)", "length_ang": 1.706, "bond_order": 0.64, "charge": -0.55, "hydrogen_bonds_accepted": 1, "angle_from_the_leaving_atom": 85}]}, {"point": "saddle 1", "what": "Between the two ends of its descents, Si2–O8 forms.", "unstable_mode_per_cm": "78i", "that_mode_mostly_changes": ["Si2–O8"], "free_energy_at_25_C_kJ_per_mol": {"ωB97M-V": -54.6, "PBE0-D3(BJ)": -43.6, "r²SCAN-D4": -52.5, "LC-ωPBE-D3(BJ)": -48.6, "CCSD(T)": -44.2, "ωB97M-V in C-PCM": -61.7}, "energy_without_thermal_terms_by_ωB97M-V_kJ_per_mol": -134.2, "centre": "Si2", "centre's_charge": 2.03, "centre's_neighbours": [{"atoms": "Si2–F5", "group": "F, which leaves", "length_ang": 1.67, "bond_order": 0.53, "charge": -0.63, "hydrogen_bonds_accepted": 0}, {"atoms": "Si2–F1", "group": "F", "length_ang": 1.658, "bond_order": 0.57, "charge": -0.62, "hydrogen_bonds_accepted": 0, "angle_from_the_leaving_atom": 88}, {"atoms": "Si2–F3", "group": "F", "length_ang": 1.657, "bond_order": 0.56, "charge": -0.62, "hydrogen_bonds_accepted": 0, "angle_from_the_leaving_atom": 163}, {"atoms": "Si2–F4", "group": "F", "length_ang": 1.63, "bond_order": 0.59, "charge": -0.61, "hydrogen_bonds_accepted": 0, "angle_from_the_leaving_atom": 98}, {"atoms": "Si2–O7", "group": "O(O)", "length_ang": 1.738, "bond_order": 0.6, "charge": -0.55, "hydrogen_bonds_accepted": 1, "angle_from_the_leaving_atom": 83}, {"atoms": "Si2–O8", "group": "OH₂", "length_ang": 2.91, "bond_order": 0.06, "charge": -0.75, "hydrogen_bonds_accepted": 1, "angle_from_the_leaving_atom": 83}]}, {"point": "intermediate 2", "what": "an adduct", "molecules": "SiH₃O₃F₄⁻ + 2 H₂O", "free_energy_at_25_C_kJ_per_mol": {"ωB97M-V": -71.8, "PBE0-D3(BJ)": -60.8, "r²SCAN-D4": -70.3, "LC-ωPBE-D3(BJ)": -69.3, "CCSD(T)": -57.7, "ωB97M-V in C-PCM": -76.3}, "energy_without_thermal_terms_by_ωB97M-V_kJ_per_mol": -156.3, "centre": "Si2", "centre's_charge": 1.98, "centre's_neighbours": [{"atoms": "Si2–F5", "group": "F, which leaves", "length_ang": 1.684, "bond_order": 0.53, "charge": -0.64, "hydrogen_bonds_accepted": 0}, {"atoms": "Si2–F1", "group": "F", "length_ang": 1.7, "bond_order": 0.5, "charge": -0.63, "hydrogen_bonds_accepted": 0, "angle_from_the_leaving_atom": 91}, {"atoms": "Si2–F3", "group": "F", "length_ang": 1.679, "bond_order": 0.54, "charge": -0.64, "hydrogen_bonds_accepted": 0, "angle_from_the_leaving_atom": 93}, {"atoms": "Si2–F4", "group": "F", "length_ang": 1.68, "bond_order": 0.52, "charge": -0.64, "hydrogen_bonds_accepted": 0, "angle_from_the_leaving_atom": 92}, {"atoms": "Si2–O7", "group": "O(O)", "length_ang": 1.789, "bond_order": 0.52, "charge": -0.54, "hydrogen_bonds_accepted": 1, "angle_from_the_leaving_atom": 173}, {"atoms": "Si2–O9", "group": "OH₂", "length_ang": 1.922, "bond_order": 0.38, "charge": -0.7, "hydrogen_bonds_accepted": 0, "angle_from_the_leaving_atom": 86}]}, {"point": "saddle 2", "what": "Between the two ends of its descents, H13 moves from O8 to O9, H14 moves from O9 to O6 and H16 moves from O10 to O8.", "unstable_mode_per_cm": "702i", "that_mode_mostly_changes": ["O9–H13", "O8–H13"], "free_energy_at_25_C_kJ_per_mol": {"ωB97M-V": -43.5, "PBE0-D3(BJ)": -40.4, "r²SCAN-D4": -55.0, "LC-ωPBE-D3(BJ)": -46.5, "CCSD(T)": -21.5, "ωB97M-V in C-PCM": -43.5}, "energy_without_thermal_terms_by_ωB97M-V_kJ_per_mol": -121.5, "centre": "Si2", "centre's_charge": 1.96, "centre's_neighbours": [{"atoms": "Si2–F5", "group": "F, which leaves", "length_ang": 1.707, "bond_order": 0.5, "charge": -0.66, "hydrogen_bonds_accepted": 0}, {"atoms": "Si2–F1", "group": "F", "length_ang": 1.697, "bond_order": 0.52, "charge": -0.65, "hydrogen_bonds_accepted": 0, "angle_from_the_leaving_atom": 90}, {"atoms": "Si2–F3", "group": "F", "length_ang": 1.721, "bond_order": 0.49, "charge": -0.62, "hydrogen_bonds_accepted": 1, "angle_from_the_leaving_atom": 90}, {"atoms": "Si2–F4", "group": "F", "length_ang": 1.7, "bond_order": 0.5, "charge": -0.66, "hydrogen_bonds_accepted": 0, "angle_from_the_leaving_atom": 179}, {"atoms": "Si2–O6", "group": "O(O)", "length_ang": 1.864, "bond_order": 0.45, "charge": -0.51, "hydrogen_bonds_accepted": 1, "angle_from_the_leaving_atom": 89}, {"atoms": "Si2–O10", "group": "OH", "length_ang": 1.758, "bond_order": 0.54, "charge": -0.87, "hydrogen_bonds_accepted": 1, "angle_from_the_leaving_atom": 92}], "other_changing_bonds": [{"atoms": "O6–H14", "length_ang": 1.483, "bond_order": 0.21}, {"atoms": "O8–H13", "length_ang": 1.209, "bond_order": 0.42}, {"atoms": "O8–H16", "length_ang": 1.041, "bond_order": 0.63}, {"atoms": "O9–H13", "length_ang": 1.212, "bond_order": 0.42}, {"atoms": "O9–H14", "length_ang": 1.043, "bond_order": 0.63}, {"atoms": "O10–H16", "length_ang": 1.494, "bond_order": 0.21}]}, {"point": "intermediate 3", "what": "an adduct", "molecules": "SiH₃O₃F₄⁻ + 2 H₂O", "free_energy_at_25_C_kJ_per_mol": {"ωB97M-V": -70.4, "PBE0-D3(BJ)": -59.6, "r²SCAN-D4": -68.9, "LC-ωPBE-D3(BJ)": -66.5, "CCSD(T)": -55.6, "ωB97M-V in C-PCM": -78.3}, "energy_without_thermal_terms_by_ωB97M-V_kJ_per_mol": -154.5, "centre": "Si2", "centre's_charge": 1.99, "centre's_neighbours": [{"atoms": "Si2–F5", "group": "F, which leaves", "length_ang": 1.684, "bond_order": 0.52, "charge": -0.64, "hydrogen_bonds_accepted": 0}, {"atoms": "Si2–F1", "group": "F", "length_ang": 1.659, "bond_order": 0.55, "charge": -0.63, "hydrogen_bonds_accepted": 0, "angle_from_the_leaving_atom": 95}, {"atoms": "Si2–F3", "group": "F", "length_ang": 1.702, "bond_order": 0.51, "charge": -0.61, "hydrogen_bonds_accepted": 1, "angle_from_the_leaving_atom": 88}, {"atoms": "Si2–F4", "group": "F", "length_ang": 1.676, "bond_order": 0.52, "charge": -0.64, "hydrogen_bonds_accepted": 0, "angle_from_the_leaving_atom": 170}, {"atoms": "Si2–O6", "group": "OH(O)", "length_ang": 2.167, "bond_order": 0.25, "charge": -0.38, "hydrogen_bonds_accepted": 0, "angle_from_the_leaving_atom": 84}, {"atoms": "Si2–O10", "group": "OH", "length_ang": 1.713, "bond_order": 0.61, "charge": -0.9, "hydrogen_bonds_accepted": 1, "angle_from_the_leaving_atom": 92}]}, {"point": "saddle 3", "what": "Between the two ends of its descents, Si2–F5 breaks, H12 moves from O7 to O8, H15 moves from O8 to O10 and H16 moves from O10 to F5.", "unstable_mode_per_cm": "160i", "that_mode_mostly_changes": ["Si2–F5", "O10–H16", "F5–H16"], "free_energy_at_25_C_kJ_per_mol": {"ωB97M-V": -20.8, "PBE0-D3(BJ)": -14.3, "r²SCAN-D4": -24.9, "LC-ωPBE-D3(BJ)": -20.1, "CCSD(T)": -1.8, "ωB97M-V in C-PCM": -25.1}, "energy_without_thermal_terms_by_ωB97M-V_kJ_per_mol": -97.3, "centre": "Si2", "centre's_charge": 1.96, "centre's_neighbours": [{"atoms": "Si2–F5", "group": "FH, which leaves", "length_ang": 2.234, "bond_order": 0.19, "charge": -0.55, "hydrogen_bonds_accepted": 0}, {"atoms": "Si2–F1", "group": "F", "length_ang": 1.676, "bond_order": 0.54, "charge": -0.63, "hydrogen_bonds_accepted": 0, "angle_from_the_leaving_atom": 81}, {"atoms": "Si2–F3", "group": "F", "length_ang": 1.658, "bond_order": 0.55, "charge": -0.63, "hydrogen_bonds_accepted": 0, "angle_from_the_leaving_atom": 177}, {"atoms": "Si2–F4", "group": "F", "length_ang": 1.671, "bond_order": 0.54, "charge": -0.62, "hydrogen_bonds_accepted": 0, "angle_from_the_leaving_atom": 82}, {"atoms": "Si2–O7", "group": "O(O)", "length_ang": 1.78, "bond_order": 0.54, "charge": -0.54, "hydrogen_bonds_accepted": 1, "angle_from_the_leaving_atom": 85}, {"atoms": "Si2–O9", "group": "OH", "length_ang": 1.707, "bond_order": 0.62, "charge": -0.91, "hydrogen_bonds_accepted": 1, "angle_from_the_leaving_atom": 84}], "other_changing_bonds": [{"atoms": "F5–H16", "length_ang": 1.089, "bond_order": 0.46}, {"atoms": "O10–H16", "length_ang": 1.272, "bond_order": 0.36}]}, {"point": "the products' complex", "molecules": "SiH₂O₃F₃⁻ + HF + 2 H₂O", "free_energy_at_25_C_kJ_per_mol": {"ωB97M-V": -47.0, "PBE0-D3(BJ)": -46.2, "r²SCAN-D4": -48.2, "LC-ωPBE-D3(BJ)": -49.9, "CCSD(T)": -35.3, "ωB97M-V in C-PCM": -53.9}, "energy_without_thermal_terms_by_ωB97M-V_kJ_per_mol": -122.7, "centre": "Si2", "centre's_charge": 2.0, "centre's_neighbours": [{"atoms": "Si2–F5", "group": "FH, which leaves", "length_ang": 4.663, "bond_order": 0, "charge": -0.57, "hydrogen_bonds_accepted": 1}, {"atoms": "Si2–F1", "group": "F", "length_ang": 1.674, "bond_order": 0.53, "charge": -0.64, "hydrogen_bonds_accepted": 0}, {"atoms": "Si2–F3", "group": "F", "length_ang": 1.642, "bond_order": 0.59, "charge": -0.61, "hydrogen_bonds_accepted": 0}, {"atoms": "Si2–F4", "group": "F", "length_ang": 1.7, "bond_order": 0.5, "charge": -0.65, "hydrogen_bonds_accepted": 0}, {"atoms": "Si2–O6", "group": "O(O)", "length_ang": 1.705, "bond_order": 0.65, "charge": -0.58, "hydrogen_bonds_accepted": 0}, {"atoms": "Si2–O9", "group": "OH", "length_ang": 1.679, "bond_order": 0.67, "charge": -0.88, "hydrogen_bonds_accepted": 1}]}], "barrier": {"at_25_C_kJ_per_mol": {"ωB97M-V": 65.5, "PBE0-D3(BJ)": 67.8, "r²SCAN-D4": 58.2, "LC-ωPBE-D3(BJ)": 64.6, "CCSD(T)": 76.5, "ωB97M-V in C-PCM": 68.4}, "range_over_the_methods_kJ_per_mol": 18.3, "that_range_as_percent_of_ωB97M-V's_barrier": 28, "by_ωB97M-V_it_runs": "from intermediate 4, a side well that is reached more easily than that top, to saddle 3", "its_parts_by_ωB97M-V_kJ_per_mol": {"energy_in_a_vacuum": 111.6, "the_continuum": -43.3, "zero_point_energy": -9.7, "thermal_enthalpy": -4.1, "minus_T_times_entropy": 11.0}, "the_same_rise_by_the_structures'_B3LYP-D4_kJ_per_mol": 63.4}, "rates": [{"celsius": 25, "barrier_by_ωB97M-V_kJ_per_mol": 65.5, "log10_of_the_rate_per_second_with_1_mol_per_L_of_etchant": {"ωB97M-V": 1.3, "PBE0-D3(BJ)": 0.9, "r²SCAN-D4": 2.6, "LC-ωPBE-D3(BJ)": 1.5, "CCSD(T)": -0.6, "ωB97M-V in C-PCM": 0.8}}, {"celsius": 80, "barrier_by_ωB97M-V_kJ_per_mol": 67.2, "log10_of_the_rate_per_second_with_1_mol_per_L_of_etchant": {"ωB97M-V": 2.9, "PBE0-D3(BJ)": 2.6, "r²SCAN-D4": 4.0, "LC-ωPBE-D3(BJ)": 3.0, "CCSD(T)": 1.3, "ωB97M-V in C-PCM": 2.5}}], "another_path": {"mechanism": "associative: the centre takes a new group, and the bond breaks afterwards", "points": ["the reactants' complex", "held point 1", "intermediate 1", "saddle 1", "intermediate 2", {"point": "saddle 4", "what": "Between the two ends of its descents, Si2–F5 breaks, H13 moves from O9 to O10, H14 moves from O8 to O9 and H17 moves from O10 to F5.", "unstable_mode_per_cm": "190i", "that_mode_mostly_changes": ["Si2–F5", "O10–H17", "F5–H17"], "free_energy_at_25_C_kJ_per_mol": {"ωB97M-V": -17.9, "PBE0-D3(BJ)": -11.0, "r²SCAN-D4": -21.5, "LC-ωPBE-D3(BJ)": -16.8, "CCSD(T)": 1.7, "ωB97M-V in C-PCM": -20.6}, "energy_without_thermal_terms_by_ωB97M-V_kJ_per_mol": -94.9, "centre": "Si2", "centre's_charge": 1.96, "centre's_neighbours": [{"atoms": "Si2–F5", "group": "FH, which leaves", "length_ang": 2.177, "bond_order": 0.21, "charge": -0.55, "hydrogen_bonds_accepted": 0}, {"atoms": "Si2–F1", "group": "F", "length_ang": 1.678, "bond_order": 0.53, "charge": -0.63, "hydrogen_bonds_accepted": 0, "angle_from_the_leaving_atom": 81}, {"atoms": "Si2–F3", "group": "F", "length_ang": 1.677, "bond_order": 0.53, "charge": -0.64, "hydrogen_bonds_accepted": 0, "angle_from_the_leaving_atom": 83}, {"atoms": "Si2–F4", "group": "F", "length_ang": 1.669, "bond_order": 0.54, "charge": -0.64, "hydrogen_bonds_accepted": 0, "angle_from_the_leaving_atom": 176}, {"atoms": "Si2–O6", "group": "O(O)", "length_ang": 1.781, "bond_order": 0.55, "charge": -0.57, "hydrogen_bonds_accepted": 0, "angle_from_the_leaving_atom": 84}, {"atoms": "Si2–O8", "group": "OH", "length_ang": 1.707, "bond_order": 0.63, "charge": -0.9, "hydrogen_bonds_accepted": 1, "angle_from_the_leaving_atom": 86}], "other_changing_bonds": [{"atoms": "F5–H17", "length_ang": 1.112, "bond_order": 0.43}, {"atoms": "O10–H17", "length_ang": 1.242, "bond_order": 0.39}]}, "the products' complex"], "barrier_at_25_C_kJ_per_mol": {"ωB97M-V": 68.4, "PBE0-D3(BJ)": 71.1, "r²SCAN-D4": 61.6, "LC-ωPBE-D3(BJ)": 67.9, "CCSD(T)": 79.9, "ωB97M-V in C-PCM": 72.8}}, "other_minima": [{"point": "intermediate 4", "what": "an adduct", "molecules": "SiHOF₄⁻ + H₂O₂ + 2 H₂O", "free_energy_at_25_C_kJ_per_mol": {"ωB97M-V": -86.3, "PBE0-D3(BJ)": -82.1, "r²SCAN-D4": -83.1, "LC-ωPBE-D3(BJ)": -84.7, "CCSD(T)": -78.3, "ωB97M-V in C-PCM": -93.4}, "energy_without_thermal_terms_by_ωB97M-V_kJ_per_mol": -165.6, "centre": "Si2", "centre's_charge": 2.05, "centre's_neighbours": [{"atoms": "Si2–F5", "group": "F, which leaves", "length_ang": 1.682, "bond_order": 0.53, "charge": -0.65, "hydrogen_bonds_accepted": 0}, {"atoms": "Si2–F1", "group": "F", "length_ang": 1.636, "bond_order": 0.59, "charge": -0.61, "hydrogen_bonds_accepted": 0, "angle_from_the_leaving_atom": 90}, {"atoms": "Si2–F3", "group": "F", "length_ang": 1.726, "bond_order": 0.48, "charge": -0.62, "hydrogen_bonds_accepted": 1, "angle_from_the_leaving_atom": 177}, {"atoms": "Si2–F4", "group": "F", "length_ang": 1.635, "bond_order": 0.59, "charge": -0.6, "hydrogen_bonds_accepted": 0, "angle_from_the_leaving_atom": 90}, {"atoms": "Si2–O8", "group": "OH", "length_ang": 1.657, "bond_order": 0.71, "charge": -0.9, "hydrogen_bonds_accepted": 1, "angle_from_the_leaving_atom": 91}]}], "net_reaction": {"about": "That bond's reaction with the neutral reagent, between separate molecules in the continuum with no explicit water, each at 1 mol/L but for water, which is pure. Against eight measured equilibria, ωB97M-V's net reactions are 28 kJ/mol (109%) too favourable for the four in which HF replaces a borate's OH, and 6 (47%) off on average for the rest. Against the NBS tables (Wagman et al., J. Phys. Chem. Ref. Data 11, Suppl. 2, 1982), ωB97M-V in SMD hydrates a lone HF 14 kJ/mol (43%) too weakly, and a water 4 kJ/mol (16%) too strongly, which by itself makes the side with HF too high.", "smiles": "F[Si](F)(F)F + OO >> F + OO[Si](F)(F)F", "free_energy_at_25_C_kJ_per_mol": {"ωB97M-V": 52.8, "PBE0-D3(BJ)": 53.5, "r²SCAN-D4": 53.8, "LC-ωPBE-D3(BJ)": 54.1, "CCSD(T)": 54.2, "ωB97M-V in C-PCM": 49.6}, "energy_without_thermal_terms_by_ωB97M-V_kJ_per_mol": 49.9}, "other_saddles_or_held_points": {"about": "These are the structures' own B3LYP-D4 energies, with no thermal terms, above the reactants' complex. None is on the paths above.", "list": [{"between": ["intermediate 4", "intermediate 3"], "is_a_saddle": true, "energy_kJ_per_mol": -133.1, "changing_bonds_ang": ["Si–O 2.79"]}, {"between": ["intermediate 2", "an adduct"], "is_a_saddle": true, "energy_kJ_per_mol": -104.8, "changing_bonds_ang": ["O–H 1.22", "O–H 1.04", "O–H 1.51", "O–H 1.20"]}, {"between": ["the products' complex", "an adduct"], "is_a_saddle": true, "energy_kJ_per_mol": -85.0, "changing_bonds_ang": ["Si–F 2.24", "F–H 1.08", "O–H 1.28"]}, {"between": ["intermediate 4", "an adduct"], "is_a_saddle": true, "energy_kJ_per_mol": -71.8, "changing_bonds_ang": ["O–H 1.38", "O–H 1.12", "O–H 1.32", "O–H 1.09"]}, {"between": ["the reactants' complex", "an adduct"], "is_a_saddle": false, "energy_kJ_per_mol": -2.0, "changing_bonds_ang": ["Si–O 3.37"]}]}, "starts_in_the_search": 6949, "series": ["Si–F, with OH or F on the centre, in which what changes is the number of F groups on the centre", "SiF₃–F with each etchant"], "structures_ang": {"the separate cluster": ["F 1.535 -0.310 -0.124", "Si 0.000 0.000 0.000", "F -0.538 0.541 -1.374", "F -0.227 1.084 1.115", "F -0.770 -1.315 0.383"], "the reactants' complex": ["F 2.039 1.047 0.834", "Si 0.849 1.148 1.854", "F -0.360 1.912 1.207", "F 1.334 1.954 3.116", "F 0.407 -0.288 2.311", "O -0.377 -0.701 -0.797", "O -0.896 -1.403 -1.973", "O 0.288 1.580 -1.958", "O 1.777 -2.099 -0.222", "O -2.532 -0.511 0.706", "H -1.145 -2.271 -1.614", "H 0.025 0.726 -1.494", "H -0.309 2.249 -1.594", "H 0.967 -1.540 -0.441", "H 2.518 -1.628 -0.629", "H -2.887 0.377 0.556", "H -1.699 -0.552 0.137"], "held point 1": ["F 1.147 3.009 2.693", "Si 0.663 1.809 1.794", "F -0.726 2.196 1.169", "F 1.747 1.561 0.685", "F 0.505 0.538 2.705", "O -0.400 -0.521 -0.390", "O -1.771 -0.724 0.079", "O 1.106 -2.129 1.041", "O -0.275 -2.023 -2.561", "O -0.433 1.630 -1.928", "H -2.009 0.149 0.435", "H 0.518 -1.492 0.526", "H 1.188 -1.735 1.921", "H -0.325 -1.472 -1.720", "H 0.013 -2.899 -2.266", "H -0.429 0.807 -1.350", "H -0.521 1.295 -2.832"], "intermediate 1": ["F -1.533 0.143 -1.680", "Si -1.969 -0.267 -0.158", "F -3.568 -0.492 0.097", "F -1.783 -1.884 -0.525", "F -2.126 1.360 0.239", "O -0.841 -0.306 1.121", "O -0.168 -1.529 1.474", "O 2.007 0.998 -1.045", "O 1.604 -1.646 -0.513", "O 1.008 1.709 1.402", "H 0.512 -1.618 0.743", "H 1.654 1.362 -0.194", "H 1.398 1.320 -1.727", "H 1.204 -2.066 -1.291", "H 1.756 -0.702 -0.778", "H 0.277 1.048 1.379", "H 0.567 2.570 1.456"], "saddle 1": ["F 2.640 -1.103 0.250", "Si 1.145 -1.433 -0.385", "F 1.500 -0.419 -1.647", "F 1.390 -2.851 -1.151", "F 0.704 -2.036 1.109", "O -1.070 -0.599 -1.770", "O -0.559 -1.121 -0.528", "O 0.734 1.127 0.938", "O -0.478 2.013 -1.345", "O -1.767 0.119 1.601", "H -1.865 -0.491 2.347", "H 1.311 1.588 1.564", "H -1.250 2.538 -1.085", "H -0.901 0.379 -1.679", "H 0.010 1.841 -0.503", "H -1.462 -0.442 0.849", "H -0.080 0.891 1.436"], "intermediate 2": ["F 1.015 0.623 2.396", "Si -0.030 1.137 1.157", "F -1.182 1.648 2.267", "F -1.011 1.527 -0.150", "F 0.730 2.639 1.117", "O 0.043 -1.601 1.599", "O -0.719 -0.509 1.025", "O -1.627 -1.529 -1.296", "O 1.330 0.563 -0.073", "O 0.613 -0.451 -2.351", "H 0.614 -1.139 2.246", "H -1.611 -2.494 -1.208", "H -1.343 -1.180 -0.410", "H 2.011 1.235 -0.238", "H 1.039 0.202 -0.981", "H 0.367 0.228 -2.998", "H -0.239 -0.899 -2.102"], "saddle 2": ["F -1.943 -2.280 0.217", "Si -0.773 -1.124 0.636", "F 0.140 -2.319 1.474", "F 0.100 -1.461 -0.783", "F -1.624 -0.771 2.073", "O 0.510 0.137 1.124", "O 1.489 -0.265 2.120", "O -0.362 1.589 -1.936", "O 1.692 1.427 -0.687", "O -1.575 0.188 -0.216", "H 1.358 -1.237 2.139", "H -0.328 1.115 -2.784", "H 0.724 1.540 -1.408", "H 1.287 0.852 0.083", "H 2.357 0.877 -1.133", "H -0.924 1.006 -1.283", "H -2.129 0.727 0.365"], "intermediate 3": ["F -1.970 -2.371 0.168", "Si -0.888 -1.190 0.599", "F 0.148 -2.239 1.449", "F 0.094 -1.385 -0.746", "F -1.647 -0.832 2.058", "O 0.563 0.281 1.252", "O 1.618 -0.196 2.111", "O -0.477 1.656 -2.095", "O 1.829 1.390 -0.714", "O -1.605 0.167 -0.162", "H 1.452 -1.163 2.074", "H -0.534 1.172 -2.933", "H 1.072 1.520 -1.346", "H 1.079 0.680 0.465", "H 2.431 0.773 -1.157", "H -0.946 1.085 -1.429", "H -2.218 0.652 0.408"], "saddle 3": ["F 2.474 0.839 -1.199", "Si 1.374 -0.348 -0.764", "F 1.931 -1.504 -1.813", "F 0.249 0.309 -1.811", "F 0.656 1.294 0.569", "O 0.141 -1.974 1.110", "O -0.020 -1.267 -0.147", "O -2.550 -0.402 -0.144", "O 2.293 -0.795 0.603", "O -1.606 1.959 0.439", "H -1.750 2.564 -0.307", "H -1.632 -0.790 -0.154", "H -3.007 -0.835 0.593", "H 2.878 -0.109 0.951", "H -2.094 1.103 0.214", "H -0.381 1.619 0.487", "H 1.044 -1.665 1.373"], "the products' complex": ["F -0.702 -0.568 -1.425", "Si 0.458 -1.626 -0.845", "F 0.464 -2.428 -2.278", "F 1.630 -2.700 -0.243", "F -1.092 2.591 0.403", "O -0.520 -2.236 0.412", "O -1.892 -1.804 0.524", "O -1.580 0.422 1.995", "O 1.510 -0.331 -0.658", "O 0.849 2.215 -0.960", "H -1.804 -0.971 1.067", "H -0.795 0.324 2.556", "H -1.390 1.204 1.431", "H 2.379 -0.551 -0.293", "H 1.136 1.261 -0.852", "H 1.598 2.756 -0.662", "H -0.250 2.441 -0.174"], "saddle 4": ["F -2.710 -0.149 -0.870", "Si -1.332 0.592 -0.266", "F -0.602 0.443 -1.768", "F -1.889 2.147 -0.510", "F -0.715 -1.485 -0.052", "O -2.130 0.322 1.303", "O -1.401 0.776 2.471", "O 0.183 0.984 0.418", "O 2.508 0.242 -0.613", "O 1.395 -2.087 -0.902", "H -1.835 1.622 2.679", "H 0.124 1.041 1.387", "H 1.942 -1.234 -0.843", "H 1.672 0.596 -0.190", "H 3.187 0.279 0.077", "H 1.333 -2.314 -1.844", "H 0.271 -1.775 -0.475"], "intermediate 4": ["F -1.792 -1.043 -1.921", "Si -1.989 0.273 -0.968", "F -0.809 1.087 -1.930", "F -3.088 1.379 -1.460", "F -3.177 -0.534 -0.093", "O 1.490 1.544 0.119", "O 1.776 1.556 -1.297", "O -1.093 0.488 0.409", "O 2.452 -0.772 1.001", "O -0.026 -1.739 1.650", "H 0.889 1.360 -1.678", "H -0.236 0.959 0.303", "H 2.821 -1.325 0.295", "H 1.601 -1.211 1.259", "H -0.520 -0.965 1.290", "H -0.209 -1.739 2.601", "H 1.910 0.682 0.420"]}, "run_times": ["search by a learned potential (OrbMol-v2) plus a model of solvation, 2 runs (12 to 17 atoms): 329 to 1,482 s each on 16 vCPUs (AMD EPYC).", "convergence of saddles, with the descents to their ends, by B3LYP-D4 in C-PCM water, in PySCF, 10 runs (17 atoms): 181 to 1,010 s each on 8 vCPUs (AMD EPYC, Intel Xeon).", "relaxation of the lowest candidates by B3LYP-D4 in C-PCM water, in PySCF, 7 runs (17 atoms): 103 to 428 s each on 8 vCPUs (AMD EPYC).", "vibrations by B3LYP-D4 in C-PCM water, in PySCF, 11 runs (17 atoms): 189 to 422 s each on 16 vCPUs (AMD EPYC, Intel Xeon).", "def2-TZVPD single points in PySCF, in four functionals in SMD water, and in ωB97M-V also in C-PCM and a vacuum, 20 runs (2 to 17 atoms): 11 to 469 s each on 4 vCPUs (AMD EPYC, Intel Xeon).", "search by a learned potential (OrbMol-v2) plus a model of solvation, 4 runs (2 to 7 atoms): 11 to 60 s each on 4 vCPUs (AMD EPYC, Intel Xeon).", "relaxation of the lowest candidates by B3LYP-D4 in C-PCM water, in PySCF, 5 runs (2 to 12 atoms): 12 to 139 s each on 4 vCPUs (AMD EPYC, Intel Xeon).", "vibrations by B3LYP-D4 in C-PCM water, in PySCF, 5 runs (2 to 12 atoms): 7 to 170 s each on 4 vCPUs (AMD EPYC)."]}